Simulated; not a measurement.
{"formula": "Cs2LiMn(CN)6", "space_group": "C2/m", "property": "electric field gradients and quadrupole couplings", "method": {"name": "r²SCAN", "program": "dft", "known_error": "In our tests on 74 crystals, none a known magnet or with a U, 83 quadrupole couplings lay typically 10% from the measured ones, but small ones can be far off, and in four salts with nearly degenerate d orbitals Fe's Mössbauer splittings were mostly 1.6 to 3 times too large."}, "notes": ["The gradients are for atoms at rest. Vzz is the tensor's principal value of largest size. A coupling is the size of eQVzz/h, for the isotope's tabulated quadrupole moment Q (Stone, IAEA, INDC(NDS)-0833, 2021). A site's number counts its element's sites in the structure's order.", "The gradients are those of the magnetic state, whose order, uneven filling of the orbitals or slight distortion can give a site a gradient or an asymmetry that the structure's symmetry forbids. Where it makes a site's atoms differ, the largest is given. An NQR line leaves out the hyperfine field of that order, which would split it.", "The remaining notes are on the crystal's structure and ground state.", "The crystal's structure is within 0.1 Å of space group I4/m.", "r²SCAN can choose the wrong magnetic order, or give one to a crystal that really has none."], "caution": "The crystal's structure or ground state is in some doubt; see the notes after the results.", "structure": {"cell": {"a": 10.523, "b": 10.662, "c": 7.438, "beta": 134.8}, "sites": [["Cs", "4g", 0, 0.2488, 0], ["Li", "2c", 0, 0, 0.5], ["Mn", "2d", 0, 0.5, 0.5], ["C", "4h", 0, 0.3162, 0.5], ["C", "4i", 0.2882, 0, 0.4458], ["C", "4i", 0.3403, 0, 0.1303], ["N", "4h", 0, 0.2069, 0.5], ["N", "4i", 0.1629, 0, 0.4139], ["N", "4i", 0.2474, 0, 0.9122]], "relaxed_in": "r²SCAN", "starting_structure": "a measured one from the Crystallography Open Database"}, "values": {"sites": {"Cs": {"Vzz_1e21_V_per_m2": -2.14, "asymmetry": 0.1, "isotope": "133Cs", "quadrupole_coupling_size_MHz": 0.178, "highest_NQR_line_MHz": 0.038}, "Li": {"Vzz_1e21_V_per_m2": -0.027, "asymmetry": 0.12, "isotope": "7Li", "quadrupole_coupling_size_MHz": 0.026, "highest_NQR_line_MHz": 0.013}, "Mn": {"Vzz_1e21_V_per_m2": 11.5, "asymmetry": 0.13, "Vzz_axis": "at 90° to its shortest bond (to C)", "isotope": "55Mn", "quadrupole_coupling_size_MHz": 92.1, "highest_NQR_line_MHz": 27.5}, "C1": {"Vzz_1e21_V_per_m2": -5.87, "asymmetry": 0.0}, "C2": {"Vzz_1e21_V_per_m2": -5.86, "asymmetry": 0.0}, "C3": {"Vzz_1e21_V_per_m2": -5.84, "asymmetry": 0.0}, "N1": {"Vzz_1e21_V_per_m2": -8.3, "asymmetry": 0.25, "isotope": "14N", "quadrupole_coupling_size_MHz": 4.1, "highest_NQR_line_MHz": 3.34}, "N2": {"Vzz_1e21_V_per_m2": -8.46, "asymmetry": 0.12, "isotope": "14N", "quadrupole_coupling_size_MHz": 4.18, "highest_NQR_line_MHz": 3.26}, "N3": {"Vzz_1e21_V_per_m2": -8.52, "asymmetry": 0.1, "isotope": "14N", "quadrupole_coupling_size_MHz": 4.21, "highest_NQR_line_MHz": 3.26}}}, "ground_state": {"method": "r²SCAN", "program": "dft", "energy_above_hull_meV_per_atom": 161, "magnetic_order": "ferromagnetic", "kind_of_order_is_decided_in_this_method": false}, "notes_on_the_results": {"notes": ["By Löwdin's projections, Mn's d orbitals hold 5.52 electrons, and dxy + dx²−y² − (dxz + dyz)/2 − dz² is +0.64, with z along the axis of Vzz. These counts move charge from anions to cations, so they compare only between sites with like neighbours, and to about 0.03 electron. A positive imbalance makes Vzz more positive, but uneven p orbitals, which aren't counted, often outweigh it.", "The remaining notes are on the crystal's structure and ground state.", "The starting structure has space group Fm-3m with 16 atoms in the primitive cell.", "The magnetic order is undecided, since the lowest states are too close to rank with confidence.", "The gap depends on the order: in r²SCAN and on the same k-points, another state, with opposed spins and no net moment, has a gap that is 0.16 eV wider.", "Without a U, the gap in r²SCAN of a compound with moments on an open d shell can be several times too narrow."]}, "run_times": {"this_property": ["r²SCAN single point with electric field gradients (32 atoms, 64 k-points, spin-polarised): 5.5 min on 4 vCPUs (Intel Xeon).", "r²SCAN single point (32 atoms, 64 k-points, spin-polarised): 6.5 min on 4 vCPUs (Intel Xeon).", "Together these used 48 vCPU-minutes."]}}